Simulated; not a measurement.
{"formula": "ZrAgZn10", "space_group": "Pmmm", "property": "Bader charges", "method": {"name": "r²SCAN, with Bader's analysis of the density", "program": "our DFT code", "known_error": "In our tests on over 100 crystals, our DFT code's and VASP's mean charges of an element differed by 0.01 e in the median, and by about 0.3 e at most, in perchlorates, where our DFT code's match a calculation with all the electrons."}, "notes": ["Sites are numbered by element in the order of the structure's list, and are given only where an element's atoms differ by 0.05 e or more.", "A Bader charge is not an oxidation state: in a salt it's usually smaller, and in an alloy it also counts how the atoms share the space.", "Our own script averages the atoms' charges, and gives any maximum of the density on a bond between two like atoms of a non-metal or metalloid to those atoms.", "Electrons between the atoms, as in an electride, count as an atom's unless the density has a maximum there."], "values": {"mean_charges_e": {"Zr": 1.44, "Ag": -0.05, "Zn": -0.14}, "charges_of_unlike_sites_e": {"Zn1": 0.0, "Zn2": -0.2, "Zn3": -0.04, "Zn4": -0.21, "Zn5": -0.17}, "mean_basin_volumes_Å3": {"Zr": 16.8, "Ag": 20.9, "Zn": 14.8}}, "structure": {"cell": {"a": 4.174, "b": 5.016, "c": 8.867}, "sites": [["Zr", "1a", 0, 0, 0], ["Ag", "1g", 0, 0.5, 0.5], ["Zn", "1d", 0.5, 0, 0.5], ["Zn", "1f", 0.5, 0.5, 0], ["Zn", "2q", 0, 0, 0.3408], ["Zn", "2r", 0, 0.5, 0.1832], ["Zn", "4v", 0.5, 0.2403, 0.2372]], "relaxed_in": "r²SCAN", "starting_structure": "a calculated one from the Alexandria database"}, "ground_state": {"method": "r²SCAN", "program": "our DFT code", "energy_above_hull_meV_per_atom": 78, "magnetic_order": "none"}, "run_times": {"this_property": ["Our DFT code, r²SCAN single point with Bader charges (12 atoms, 448 k-points): 86 s on 4 vCPUs (Intel Xeon)."]}}